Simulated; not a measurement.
{"material": "amorphous Si₆₇La₃₃ oxide", "nominal_atomic_percent": {"La": 11.64, "O": 64.73, "Si": 23.63}, "how_its_cells_were_made": "The learned potential PET-MAD-S 1.6 cooled 6 melts of about 102 atoms (starting temperature 3800 to 4300 K) at 84 to 94 K/ps, with its pressure corrected to DFT's, to 45% of their starting temperature, and then to 300 K in a few ps. VASP, in r²SCAN+rVV10 without spin, then relaxed each glass's atoms and volume at 0 K. Springs kept the hot anions from pairing. So fast a quench leaves more disorder than a real glass has, and the composition may really crystallise or unmix.", "cell": "Number 2 of 6. One cell's values scatter about the glass's.", "atoms_in_the_cell": {"La": 12, "O": 66, "Si": 24}, "structure": {"method": "A learned potential's quench, last relaxed in r²SCAN+rVV10 by our DFT code.", "cubic_cell_side_angstrom": 11.239, "positions_angstrom": {"La": [[6.91, 3.45, 4.12], [10.77, 0.61, 10.77], [7.17, 6.37, 0.86], [2.81, 3.56, 9.19], [7.12, 5.75, 8.57], [10.73, 1.16, 3.82], [6.11, 2.26, 10.68], [3.42, 7.52, 2.34], [3.12, 2.32, 4.95], [9.79, 3.52, 6.61], [4.81, 8.54, 9.54], [8.97, 9.18, 3.68]], "O": [[10.33, 4.26, 10.2], [10.47, 8.87, 0.24], [4.22, 3.47, 0.47], [0.53, 3.74, 1.07], [9.39, 6.56, 7.35], [7.66, 4.39, 10.72], [1.12, 7.76, 2.02], [8.53, 7.33, 10.33], [6.49, 11.07, 1.17], [8.79, 0.3, 2.48], [11.19, 0.45, 8.58], [8.73, 10.12, 10.13], [5.3, 4.02, 8.43], [1.93, 8.72, 4.59], [6.5, 0.27, 9.69], [1.64, 0.21, 4.47], [1.55, 5.24, 10.44], [1.48, 7.85, 10.67], [4.59, 3.52, 3.21], [2.77, 7.1, 6.35], [5.02, 8.51, 6.26], [8.96, 2.04, 10.61], [2.46, 9.96, 2.47], [0.59, 6.51, 8.49], [5.9, 6.68, 10.11], [7.75, 5.09, 6.01], [6.81, 9.14, 8.56], [8.51, 3.66, 8.48], [11.1, 9.94, 3.36], [8.56, 5.48, 2.78], [3.79, 0.85, 2.85], [11.13, 1.63, 6.11], [3.42, 0.12, 0.47], [10.82, 6.29, 0.49], [10.02, 5.77, 5.03], [3.25, 6.73, 9.07], [1.1, 0.81, 1.69], [8.37, 0.06, 7.8], [10.3, 8.59, 8.81], [5.04, 5.71, 1.71], [5.07, 8.72, 0.64], [2.23, 0.98, 7.27], [6.72, 10.65, 5.99], [3.17, 3.91, 6.84], [2.63, 4.95, 2.15], [4.43, 10.64, 7.56], [5.35, 3.23, 5.79], [9.19, 10.85, 5.23], [8.15, 7.73, 5.24], [0.66, 3.02, 8.06], [9.6, 3.42, 4.03], [7.12, 2.38, 1.76], [4.08, 1.62, 9.57], [4.37, 6.89, 4.25], [2.7, 10.59, 9.39], [7.42, 8.64, 1.88], [0.16, 7.98, 6.41], [4.39, 10.94, 5.07], [5.24, 9.71, 2.97], [1.41, 3.0, 3.56], [1.66, 1.65, 10.35], [8.07, 1.88, 5.82], [2.09, 9.53, 7.12], [0.11, 5.24, 3.03], [5.08, 5.87, 6.64], [6.35, 0.78, 3.58]], "Si": [[0.37, 7.73, 0.65], [1.41, 10.02, 3.75], [4.95, 11.18, 3.57], [2.82, 10.78, 7.78], [6.11, 9.52, 1.56], [9.85, 4.97, 3.58], [2.97, 0.73, 10.29], [1.78, 6.67, 9.59], [7.54, 10.53, 8.99], [2.58, 0.24, 1.85], [1.22, 4.19, 2.5], [8.89, 3.54, 10.05], [0.62, 1.48, 7.56], [10.71, 7.44, 7.78], [7.32, 0.86, 2.19], [1.73, 8.3, 6.13], [5.24, 10.12, 6.25], [8.11, 0.3, 6.21], [9.41, 8.64, 10.19], [4.2, 4.31, 1.85], [8.71, 6.38, 5.8], [4.77, 4.23, 6.92], [4.33, 7.07, 5.82], [0.14, 4.87, 11.21]]}}, "density": {"method": "The volume that VASP's r²SCAN+rVV10 gave after the learned potential's quench.", "known_error": "It was 4% from the measured density (root mean square) in 45 oxide glasses and dense films.", "g_per_cm3": 3.97}, "thermal_conductivity": {"method": "Calculated by the harmonic theory of Allen and Feldman, in r²SCAN+rVV10 without spin, by our plane-wave PAW DFT code. That relaxed the cell's atoms again at its volume, to 0.003 eV/Å, and found its force constants by perturbation theory, at 500 eV and Γ. They were interpolated to 4×4×4 wavevectors, with the long-ranged forces of the Born charges. A mode's diffusivity sums its couplings to the others by the heat flux, and we gave that sum's delta function a Gaussian's standard deviation of 1.3 meV, which is four spacings of the lower half of the modes. The modes have Bose–Einstein statistics, and the structure is frozen at every temperature. Anharmonicity, the long free paths of sound waves, any electrons' heat and a film's interfaces are left out.", "known_error": "It usually reads low, and it failed its check on films. For about 55 bulk oxide glasses at room temperature, it gave a median 0.8 of the measured value, and 0.65 to 1.1 for eight in ten. About a quarter of those were measured as diffusivities, which we multiplied by our own heat capacities. For 19 oxide and nitride films the median was 0.8 too, but that range was 0.5 to 1.6, and it predicted the changes between one laboratory's films no better than assuming none. In–Zn and In–Ga–Zn oxides read 0.45 to 0.75, and no oxide of Hf or Zr could be checked. Other temperatures are nearly unchecked, and the cold values can be much lower still, as Si₃N₄'s was at 100 K.", "cautions": ["Some of these results are doubtful; see the notes after them."], "at_300_k_w_per_m_k": 0.625, "along_x_y_and_z_at_300_k_w_per_m_k": [0.641, 0.533, 0.7], "by_temperature_w_per_m_k": {"100 K": 0.34, "150 K": 0.451, "200 K": 0.527, "250 K": 0.583, "300 K": 0.625, "400 K": 0.682, "500 K": 0.718, "600 K": 0.742}, "notes_on_the_results": {"cautions": ["In this cell, some interpolated modes away from Γ are imaginary, and are left out."]}}, "dielectric_response": {"method": "Perturbation theory in r²SCAN+rVV10 by our DFT code, on a shifted 2×2×2 mesh, with the ions' part from the harmonic modes at Γ. One soft mode can dominate that part in a cell.", "known_error": "These weren't themselves checked against measurements. In 356 oxide cells both constants were a median 2% above those of a method in VASP, whose static constant erred by about 25% against measured oxides. That one was 1.6 to 1.8 times too high for five of nine films with much La or Zr, and only 0.4 to 0.6 of the four highest measured constants, those of Nb₂O₅, SrTa₂O₆, LaLuO₃ and a bismuth borate.", "electronic_dielectric_constant": 2.97, "static_dielectric_constant": 10.9, "mean_born_charges_e": {"La": 4.0, "O": -1.9, "Si": 3.22}}, "run_times": ["r²SCAN+rVV10 relaxation, perturbation theory with a field and Allen–Feldman sums in our DFT code (102 atoms): 480 s on 16 vCPUs (AMD EPYC)."]}